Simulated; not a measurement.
{"series": "Ions by the loss of X from Te(CF3)X, in the gas", "what_changes": "the ligand X", "about": "These values are gathered from the members' own records, and the series may have further members that aren't given here. A pair of members is compared in the methods that have both. The methods disagree on it if two put it in opposite orders, each by more than any stated margin, and it's otherwise too close to tell if one is within that margin. Signs are counted likewise. A percentage is null where the mean size is within the margin. Agreement between methods doesn't show that they're right.", "quantities": [{"quantity": "the threshold at 0 K of dissociative attachment, with the electron on what is lost, in eV", "methods_and_checks": ["A threshold is the least energy that an electron has to bring for the parts at rest, with no barrier or resonance calculated, and a negative one means that the step gives out energy. Single points in PySCF, in a triple-zeta basis with diffuse functions (quadruple zeta for CCSD(T)), on ωB97X-D3(BJ) structures, with a shared spin–orbit shift and, unless the value is vertical, zero-point energy. A member may never have been made. Each ion has the lowest form that any start reached. Other isomers weren't searched for, and may lie lower. Thresholds of attachment aren't checked against measurements."], "members": [{"member": "e⁻ + TeH(CF3) → Te(CF3) + H⁻ (X = H)", "ωB97M-V": 1.95, "PBE0-D3(BJ)": 2.1, "r²SCAN-D4": 2.03, "B2GP-PLYP-D3(BJ)": 2.14, "CCSD(T)": 2.02}, {"member": "e⁻ + TeMe(CF3) → Te(CF3) + CH3⁻ (X = Me)", "ωB97M-V": 2.28, "PBE0-D3(BJ)": 2.4, "r²SCAN-D4": 2.29, "B2GP-PLYP-D3(BJ)": 2.33, "CCSD(T)": 2.27}, {"member": "e⁻ + Te(CF3)2 → Te(CF3) + CF3⁻ (X = CF3, trifluoromethyl)", "ωB97M-V": 0.35, "PBE0-D3(BJ)": 0.58, "r²SCAN-D4": 0.53, "B2GP-PLYP-D3(BJ)": 0.41, "CCSD(T)": 0.38}, {"member": "e⁻ + Te(CF3)Cl → Te(CF3) + Cl⁻ (X = Cl)", "ωB97M-V": -1.04, "PBE0-D3(BJ)": -0.93, "r²SCAN-D4": -0.99, "B2GP-PLYP-D3(BJ)": -1.02, "CCSD(T)": -1.0}], "agreement": {"margin": 0.05, "all methods": {"on_each_member's_sign": {"agree": 4, "disagree": 0}, "on_each_pair's_order": {"agree": 6, "disagree": 0}}, "PBE0-D3(BJ) against ωB97M-V": {"on_each_member's_sign": {"agree": 4, "disagree": 0}, "on_each_pair's_order": {"agree": 6, "disagree": 0}, "mean_difference": 0.153, "mean_absolute_difference_as_percent_of_the_mean_size": 10.9, "mean_absolute_difference_in_changes_between_members_as_percent_of_their_mean_size": 3.4}, "r²SCAN-D4 against ωB97M-V": {"on_each_member's_sign": {"agree": 4, "disagree": 0}, "on_each_pair's_order": {"agree": 6, "disagree": 0}, "mean_difference": 0.08, "mean_absolute_difference_as_percent_of_the_mean_size": 5.7, "mean_absolute_difference_in_changes_between_members_as_percent_of_their_mean_size": 4.7}, "B2GP-PLYP-D3(BJ) against ωB97M-V": {"on_each_member's_sign": {"agree": 4, "disagree": 0}, "on_each_pair's_order": {"agree": 6, "disagree": 0}, "mean_difference": 0.08, "mean_absolute_difference_as_percent_of_the_mean_size": 5.7, "mean_absolute_difference_in_changes_between_members_as_percent_of_their_mean_size": 4.5}, "CCSD(T) against ωB97M-V": {"on_each_member's_sign": {"agree": 4, "disagree": 0}, "on_each_pair's_order": {"agree": 6, "disagree": 0}, "mean_difference": 0.0325, "mean_absolute_difference_as_percent_of_the_mean_size": 2.7, "mean_absolute_difference_in_changes_between_members_as_percent_of_their_mean_size": 2.2}}}, {"quantity": "the threshold at 0 K of dissociative ionisation, in eV", "methods_and_checks": ["A threshold is the least energy that an electron has to bring for the parts at rest, with no barrier or resonance calculated, and a negative one means that the step gives out energy. Single points in PySCF, in a triple-zeta basis with diffuse functions (quadruple zeta for CCSD(T)), on ωB97X-D3(BJ) structures, with a shared spin–orbit shift and, unless the value is vertical, zero-point energy. A member may never have been made. Each ion has the lowest form that any start reached. Other isomers weren't searched for, and may lie lower. The check that follows covers only the members that are marked as within it. On 16 measured thresholds of dissociative ionisation (of halomethanes, three hydrides and three carbonyls), ωB97M-V is off by a mean of 0.25 eV (2.1%), which passes the limit of 3% that was set beforehand, as do its trends."], "members": [{"member": "e⁻ + TeH(CF3) → Te(CF3)⁺ + H + 2 e⁻ (X = H)", "ωB97M-V": 11.99, "PBE0-D3(BJ)": 11.86, "r²SCAN-D4": 11.86, "B2GP-PLYP-D3(BJ)": 11.85, "CCSD(T)": 11.96}, {"member": "e⁻ + TeMe(CF3) → Te(CF3)⁺ + CH3 + 2 e⁻ (X = Me)", "ωB97M-V": 11.6, "PBE0-D3(BJ)": 11.51, "r²SCAN-D4": 11.31, "B2GP-PLYP-D3(BJ)": 11.48, "CCSD(T)": 11.54}, {"member": "e⁻ + Te(CF3)2 → Te(CF3)⁺ + CF3 + 2 e⁻ (X = CF3, trifluoromethyl)", "ωB97M-V": 11.46, "PBE0-D3(BJ)": 11.25, "r²SCAN-D4": 11.19, "B2GP-PLYP-D3(BJ)": 11.28, "CCSD(T)": 11.37}, {"member": "e⁻ + Te(CF3)Cl → Te(CF3)⁺ + Cl + 2 e⁻ (X = Cl)", "ωB97M-V": 11.82, "PBE0-D3(BJ)": 11.77, "r²SCAN-D4": 11.74, "B2GP-PLYP-D3(BJ)": 11.69, "CCSD(T)": 11.75}], "agreement": {"margin": 0.05, "all methods": {"on_each_member's_sign": {"agree": 4, "disagree": 0}, "on_each_pair's_order": {"agree": 6, "disagree": 0}}, "PBE0-D3(BJ) against ωB97M-V": {"on_each_member's_sign": {"agree": 4, "disagree": 0}, "on_each_pair's_order": {"agree": 6, "disagree": 0}, "mean_difference": -0.12, "mean_absolute_difference_as_percent_of_the_mean_size": 1.0, "mean_absolute_difference_in_changes_between_members_as_percent_of_their_mean_size": 28.7}, "r²SCAN-D4 against ωB97M-V": {"on_each_member's_sign": {"agree": 4, "disagree": 0}, "on_each_pair's_order": {"agree": 6, "disagree": 0}, "mean_difference": -0.193, "mean_absolute_difference_as_percent_of_the_mean_size": 1.6, "mean_absolute_difference_in_changes_between_members_as_percent_of_their_mean_size": 42.5}, "B2GP-PLYP-D3(BJ) against ωB97M-V": {"on_each_member's_sign": {"agree": 4, "disagree": 0}, "on_each_pair's_order": {"agree": 6, "disagree": 0}, "mean_difference": -0.143, "mean_absolute_difference_as_percent_of_the_mean_size": 1.2, "mean_absolute_difference_in_changes_between_members_as_percent_of_their_mean_size": 10.5}, "CCSD(T) against ωB97M-V": {"on_each_member's_sign": {"agree": 4, "disagree": 0}, "on_each_pair's_order": {"agree": 6, "disagree": 0}, "mean_difference": -0.0625, "mean_absolute_difference_as_percent_of_the_mean_size": 0.5, "mean_absolute_difference_in_changes_between_members_as_percent_of_their_mean_size": 10.5}}}, {"quantity": "the threshold at 0 K of dissociative attachment, with the electron on what remains, in eV", "methods_and_checks": ["A threshold is the least energy that an electron has to bring for the parts at rest, with no barrier or resonance calculated, and a negative one means that the step gives out energy. Single points in PySCF, in a triple-zeta basis with diffuse functions (quadruple zeta for CCSD(T)), on ωB97X-D3(BJ) structures, with a shared spin–orbit shift and, unless the value is vertical, zero-point energy. A member may never have been made. Each ion has the lowest form that any start reached. Other isomers weren't searched for, and may lie lower. Thresholds of attachment aren't checked against measurements."], "members": [{"member": "e⁻ + TeH(CF3) → Te(CF3)⁻ + H (X = H)", "ωB97M-V": 0.11, "PBE0-D3(BJ)": 0.13, "r²SCAN-D4": 0.15, "B2GP-PLYP-D3(BJ)": 0.08, "CCSD(T)": 0.1}, {"member": "e⁻ + TeMe(CF3) → Te(CF3)⁻ + CH3 (X = Me)", "ωB97M-V": -0.27, "PBE0-D3(BJ)": -0.22, "r²SCAN-D4": -0.39, "B2GP-PLYP-D3(BJ)": -0.29, "CCSD(T)": -0.32}, {"member": "e⁻ + Te(CF3)2 → Te(CF3)⁻ + CF3 (X = CF3, trifluoromethyl)", "ωB97M-V": -0.42, "PBE0-D3(BJ)": -0.47, "r²SCAN-D4": -0.52, "B2GP-PLYP-D3(BJ)": -0.5, "CCSD(T)": -0.49}, {"member": "e⁻ + Te(CF3)Cl → Te(CF3)⁻ + Cl (X = Cl)", "ωB97M-V": -0.06, "PBE0-D3(BJ)": 0.04, "r²SCAN-D4": 0.03, "B2GP-PLYP-D3(BJ)": -0.09, "CCSD(T)": -0.11}], "agreement": {"margin": 0.05, "all methods": {"on_each_member's_sign": {"agree": 3, "disagree": 0, "too_close_to_tell": 1}, "on_each_pair's_order": {"agree": 6, "disagree": 0}}, "PBE0-D3(BJ) against ωB97M-V": {"on_each_member's_sign": {"agree": 3, "disagree": 0, "too_close_to_tell": 1}, "on_each_pair's_order": {"agree": 6, "disagree": 0}, "mean_difference": 0.03, "mean_absolute_difference_as_percent_of_the_mean_size": 25.6, "mean_absolute_difference_in_changes_between_members_as_percent_of_their_mean_size": 26.7}, "r²SCAN-D4 against ωB97M-V": {"on_each_member's_sign": {"agree": 3, "disagree": 0, "too_close_to_tell": 1}, "on_each_pair's_order": {"agree": 6, "disagree": 0}, "mean_difference": -0.0225, "mean_absolute_difference_as_percent_of_the_mean_size": 40.7, "mean_absolute_difference_in_changes_between_members_as_percent_of_their_mean_size": 42.8}, "B2GP-PLYP-D3(BJ) against ωB97M-V": {"on_each_member's_sign": {"agree": 4, "disagree": 0}, "on_each_pair's_order": {"agree": 6, "disagree": 0}, "mean_difference": -0.04, "mean_absolute_difference_as_percent_of_the_mean_size": 18.6, "mean_absolute_difference_in_changes_between_members_as_percent_of_their_mean_size": 10.0}, "CCSD(T) against ωB97M-V": {"on_each_member's_sign": {"agree": 4, "disagree": 0}, "on_each_pair's_order": {"agree": 6, "disagree": 0}, "mean_difference": -0.045, "mean_absolute_difference_as_percent_of_the_mean_size": 20.9, "mean_absolute_difference_in_changes_between_members_as_percent_of_their_mean_size": 10.0}}}]}